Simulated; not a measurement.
{"step": "B2* → 2 B*", "face": "θ-CuAl₂(001)", "about": "Part of a survey of atoms and small clusters of C, B, Si and P, some with N or O, which a precursor or co-reactant might leave in the thermal atomic layer deposition of CuAl2 on itself. The slab was cut from the crystal at rev-vdW-DF2's lattice (a = 6.044, c = 4.870 Å), and is 7.1 Å thick, with its lowest 55% of atoms held and Al outermost. In rev-vdW-DF2 it had the lowest surface energy of 29 endings of 9 low-index faces that aren't polar, each in its smallest cell, at chemical potentials midway between those of the film's equilibria with its two neighbouring solids. In rev-vdW-DF2's tests of this slab with Cl, CO and an adatom, a finer k-mesh than the energies' moved an energy of adsorption by up to 0.07 eV (5.8%), a wider cell (where the site was the same) by 0.02 eV (1.8%), and more held layers by 0.10 eV (8.0%), where the percentages are of those energies' mean size. The film is taken to be this form of the crystal, though it may grow in another, or be amorphous.", "method": "Plane-wave PAW DFT in our DFT code. rev-vdW-DF2 made the structures and vibrations, from starts that learned potentials proposed, and r²SCAN+rVV10, optB88-vdW and RPBE are single points on those structures. optB88-vdW is close kin to rev-vdW-DF2, so their agreement shows little, and RPBE has no dispersion, so it binds large fragments too weakly. A star marks what is adsorbed. Each fragment is alone in its cell on a clean face, where a film that grows is crowded and rough. Energies are electronic, with no zero-point energy unless they say so. The slab is Al64Cu24, with its lowest 48 atoms held, in a cell of 1.46 nm² by 22.5 Å, with a dipole correction. Its k-mesh is 3×3 for structures and 3×3 for energies, which are extrapolated from a Gaussian smearing of 0.2 eV. Each energy had a search for lower electronic states. rev-vdW-DF2's also tested for a magnet, and the other methods have spin only where it found one. Wavenumbers are with the slab held still, so by the reduced mass the stretch of a bond to one of its atoms is too low, by up to about half where that atom is much the lighter. Reactants and products are each at their lowest found, and apart, from runs that aren't among those timed here. Atoms count as bonded within 1.22 times the sum of their covalent radii plus 0.1 Å, and hollows of different stacking aren't told apart.", "search": "The learned potential PET-MAD began 18 scans and 40 guesses with the bonds half made, and refined the lowest, which it also tried at 24 other places. Another learned potential climbed from 32 copies of the lowest tops. DFT tried 3 of the lowest paths, and a lower one may exist. Moves between sites and conformers are taken to be faster than the step. One calculator jumped between all these structures, which is the likely cause of any warning on its trajectory's energy.", "known_errors": ["Against 15 barriers of small molecules on Ru, Rh, Ir and NiAl, derived from measurements (three are those of functionals that match molecular beams, one of them RPBE), the mean absolute error was 0.41 eV (46% of the mean size) in rev-vdW-DF2, 0.50 (55%) in r²SCAN+rVV10, 0.35 (39%) in optB88-vdW and 0.16 (18%) in RPBE. On average rev-vdW-DF2 put the 7 from the gas 0.56 eV (77%) too low, the 5 splittings on the surface 0.29 eV (31%) too low and the 3 recombinations 0.28 eV (22%) too high. In rev-vdW-DF2, 29 differences between them of over 0.2 eV (0.87 on average) were 58% off, and 86% had the right sign. So rev-vdW-DF2 missed our pass mark (0.2 eV and 25%, with differences under 50% off and 85% right in sign). RPBE met it. Trends between faces are barely tested. No measured case had a halogen, a precursor or a large ligand, or was on Mo or a silicide.", "No measured case had B, Si, P, a bare cluster or a C–C scission, and the error in an energy of formation grows with each atom.", "A random 162 steps were searched again on PET-MAD alone, about three times as hard and from another seed. In rev-vdW-DF2 its top was over 0.1 eV lower (about 14% of a typical barrier) in 24, and that much higher in 11. Only 10 of the lower ones were converged saddles that lead to the products, and those were at most 0.5 eV lower.", "As a test of the program alone, VASP made r²SCAN+rVV10 single points on the same structures for 1099 steps of smaller fragments without spin. Its barriers differed from our DFT code's by a mean 0.004 eV (0.6% of their mean size), and by at most 0.03."], "outcome": "The top is a saddle that was converged on DFT's forces, with a negative curvature along its mode. DFT relaxations from its two sides gave the structures before and after it. Those could stop at 0.05 eV/Å, so either may be a shelf and no true minimum.", "top_above_the_reactants_eV": {"rev-vdW-DF2": 0.94, "r²SCAN+rVV10": 1.05, "optB88-vdW": 1.01, "RPBE": 1.02, "range": "0.11 eV, 11% of their mean size (0.11 eV without RPBE)"}, "reaction_energy_eV": {"rev-vdW-DF2": 0.14, "r²SCAN+rVV10": 0.31, "optB88-vdW": 0.17, "RPBE": 0.03, "range": "0.28 eV, 172% of their mean size (0.17 eV without RPBE)", "signs": "too near zero to tell"}, "rates": {"about": "By transition-state theory, at kT/h over the highest in free energy of the top and the two sides, with no tunnelling, diffusion or count of equivalent paths. Where two fragments meet, a constant is per site, and is to be multiplied by both coverages. The adsorbate's atoms vibrate harmonically on a rigid slab, with imaginary modes and those under 50 cm⁻¹ raised to that, which understates the entropy of what is loosely bound.", "°C": [200, 300, 400], "forward": {"rev-vdW-DF2_zero_point_change_to_the_top_eV": -0.05, "rev-vdW-DF2_prefactor_over_the_top_at_300_°C_per_s": "7.7e+12", "log10_rate_constant_per_s": {"rev-vdW-DF2": [3.4, 5.1, 6.3], "r²SCAN+rVV10": [2.2, 4.1, 5.5], "optB88-vdW": [2.7, 4.5, 5.8], "RPBE": [2.5, 4.4, 5.7], "range": [1.2, 1.0, 0.8], "range_without_RPBE": [1.2, 1.0, 0.8]}}, "backward": {"rev-vdW-DF2_zero_point_change_to_the_top_eV": -0.04, "rev-vdW-DF2_prefactor_over_the_top_at_300_°C_per_s": "9.5e+12", "log10_rate_constant_per_s": {"rev-vdW-DF2": [4.9, 6.3, 7.3], "r²SCAN+rVV10": [5.4, 6.8, 7.7], "optB88-vdW": [4.4, 5.9, 7.0], "RPBE": [2.8, 4.6, 5.9], "range": [2.6, 2.2, 1.8], "range_without_RPBE": [1.0, 0.9, 0.7]}}}, "in_rev-vdW-DF2": {"apart": {"B2*": "B to 3 Al (×2)", "B*": "B to 4 Al and 1 Cu"}, "along_the_path": {"before": {"eV_against_the_top_on_the_structures_mesh": -0.45, "parting_B1–B2_Å": 1.74, "bonded": "B to 4 Al and 2 Cu; B to 4 Al and 1 Cu"}, "top": {"eV_against_the_top_on_the_structures_mesh": 0.0, "parting_B1–B2_Å": 2.58, "bonded": "B to 4 Al and 2 Cu; B to 4 Al and 1 Cu"}, "after": {"eV_against_the_top_on_the_structures_mesh": -0.1, "parting_B1–B2_Å": 3.06, "bonded": "B to 4 Al and 2 Cu; B to 4 Al and 1 Cu"}}, "at_the_top": {"bonds_to_the_slab_Å": {"B1–Al(s)": [2.11, 2.13, 2.17, 2.21], "B1–Cu(s)": [2.16, 2.17], "B2–Cu(s)": [2.1], "B2–Al(s)": [2.17, 2.2, 2.25, 2.25]}, "bader_charge_e": -4.18, "bader_charges_e": {"B1": -2.13, "B2": -2.05}, "work_function_eV": {"clean": 4.06, "with_it": 4.15}, "d_band_centre_of_the_bonded_atoms_when_clean_eV": -3.8, "largest_move_of_a_slab_atom_Å": 0.94, "wavenumbers_cm-1": "337 403 429 439 506 549", "structure_Å": "B1 0.00 0.00 -0.31; B2 -2.01 1.00 0.97; Al(s) 0.15 0.05 -2.48; Cu(s) 0.89 -1.89 -0.86; Cu(s) -1.83 0.84 -1.12; Al(s) 2.06 0.26 0.09; Al(s) -1.40 -1.08 0.88; Al(s) -0.10 2.07 0.45; Al(s) -3.89 0.03 0.23; Al(s) -2.98 2.85 0.29"}}, "doubts": ["Some of these results are doubtful; see the notes after them."], "notes_on_the_results": {"doubts": ["On a rigid slab the saddle has no imaginary mode, so its lowest one is left out of the rates.", "The top moves an atom of the slab by 0.94 Å, so it doesn't simply lie on the face as that was cut."]}, "run_times": ["a search for a fragment's poses with the learned potential PET-MAD (90 atoms): 186 s on 16 vCPUs (Intel Xeon).", "a search for a step's saddles with the learned potential PET-MAD (90 atoms): 581 s on 16 vCPUs (Intel Xeon).", "rev-vdW-DF2 search for a saddle and its ends in our DFT code, with the learned potential PET-MAD choosing the steps, 2 runs (90 atoms): 762 to 4,642 s each on 16 vCPUs (Intel Xeon).", "rev-vdW-DF2 relaxation of a slab in our DFT code (88 atoms): 45 s on 16 vCPUs (AMD EPYC).", "rev-vdW-DF2 single point on a slab in our DFT code, with a search for lower electronic states, 3 runs (88 to 90 atoms): 23 to 633 s each on 16 vCPUs (AMD EPYC, Intel Xeon).", "r²SCAN+rVV10 single point on a slab in our DFT code, with a search for lower electronic states, 2 runs (88 to 90 atoms): 96 to 117 s each on 16 vCPUs (AMD EPYC).", "optB88-vdW single point on a slab in our DFT code, with a search for lower electronic states, 2 runs (88 to 90 atoms): 29 to 38 s each on 16 vCPUs (AMD EPYC).", "RPBE single point on a slab in our DFT code, with a search for lower electronic states, 2 runs (88 to 90 atoms): 28 to 48 s each on 16 vCPUs (AMD EPYC).", "searches for saddles and their ends with a learned potential, and not DFT (90 atoms): 21 s on one shared H100.", "rev-vdW-DF2 force constants of an adsorbate by finite differences in our DFT code (90 atoms): 224 s on 16 vCPUs (AMD EPYC)."]}